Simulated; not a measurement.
{"formula": "CsDyGeBr6", "space_group": "P312", "property": "refractive index and optical absorption", "method": {"name": "r²SCAN+rVV10 by independent particles, moved to HSE06's gap, without excitons, local fields, phonons or spin–orbit coupling", "program": "our DFT code", "known_error": "We have no test with 4f electrons held in the core, and in our tests on 54 other crystals with direct gaps over 1.2 eV, it missed the refractive index measured below the gap by 3% on average."}, "notes": ["The 4f electrons of Dy are held in the core, so every transition from or to them is missing, and the real crystal can absorb light below these onsets.", "The onsets rest on HSE06's gap, which is too narrow in such halides, and leave out excitons, which lower a real edge and so take back part of that error. In our tests on five, that gap lay from 1.5 eV under the measured edge of absorption to 0.3 above it.", "Coordinates of k are in the reciprocal axes of the conventional cell.", "The remaining notes are on the crystal's structure and ground state.", "Dy is calculated as trivalent, with its 4f electrons held in the core, so their moment and levels are left out. Its PAW file is pslibrary's, regenerated with an added f projector that was set by agreement with VASP.", "The gap in r²SCAN+rVV10 is usually too narrow, but the 4f levels that are left out, above all Pr's and Tb's, can really lie inside a wide gap, and make the real one narrower still."], "values": {"refractive_index_at_long_wavelengths": 1.87, "electronic_permittivity": 3.51, "refractive_index_at_589_nm": 1.94, "refractive_index_at_589_nm_by_polarisation": {"across c": 1.96, "along c": 1.91}, "birefringence_at_long_wavelengths": 0.036, "birefringence_at_589_nm": 0.049, "abbe_number": 18, "onset_of_direct_absorption_at_1_per_μm_eV": 4.47, "onset_above_band_gap_eV": 0.02, "onset_of_direct_absorption_at_10_per_μm_eV": 4.51, "direct_absorption_at_589_nm_per_μm": 0, "efficiency_of_an_ideal_solar_cell_0.5_μm_thick_by_direct_absorption_percent": 0.0}, "structure": {"cell": {"a": 7.213, "c": 7.915}, "sites": [["Cs", "1a", 0, 0, 0], ["Dy", "1d", "1/3", "2/3", 0.5], ["Ge", "1f", "2/3", "1/3", 0.5], ["Br", "6l", 0.0008, 0.3716, 0.2962]], "relaxed_in": "r²SCAN+rVV10", "starting_structure": "a calculated one from the Alexandria database"}, "ground_state": {"method": "r²SCAN+rVV10", "program": "our DFT code", "energy_above_hull_meV_per_atom": 46, "magnetic_order_without_4f_moments": "none"}, "notes_on_the_results": {"notes": ["Every transition is moved up by 0.58 eV, which makes the least direct gap 4.47 eV, as in HSE06. That is also its band gap, to within 0.02 eV.", "The transition across r²SCAN+rVV10's least direct gap, at a point near k = (0.67, −0.33, 0.28), is allowed: its Kane energy 2|p|²/m is 2.00 eV, as a mean over polarisations (3.0 across c and 0.00 along c).", "Some polarisation reaches 1 per μm at 4.47 eV, and at 4.60 eV all of them do, a spread of 0.13 eV. By axis, it is first reached at 4.47 eV across c and 4.60 eV along c.", "Up to 11 eV, the mean ε₂, smoothed by 0.1 eV, has peaks of 6.5 at 4.8 eV, 5.9 at 6.5 eV and 3.1 at 8.2 eV."]}, "run_times": {"this_property": ["Our DFT code, HSE06 single point with band energies (9 atoms, 3×3×3 k-mesh, bands at 6 k-points): 85 s on 16 vCPUs (Intel Xeon).", "Our DFT code, r²SCAN+rVV10 single point with independent-particle optics (9 atoms, 4×4×4 k-mesh, 103 bands, k·p interpolation between the k-points): 65 s on 4 vCPUs (Intel Xeon).", "Our DFT code, r²SCAN+rVV10 single point with independent-particle optics (9 atoms, 4×4×4 k-mesh, 1 k-point for the optics, 33 empty bands): 45 s on 4 vCPUs (Intel Xeon).", "Together these used 30 vCPU-minutes."]}}